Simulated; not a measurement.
{"formula": "LiCr2S4", "space_group": "Fd-3m", "property": "magnetic ground state among collinear orders", "method": {"name": "r²SCAN", "program": "dft", "known_error": "On metals of V to Ni other than oxides and halides in our tests, it told rightly whether a magnet has a net moment or is an antiferromagnet in 82 of 96, made strong magnets' net moments 14% too large on average, and gave moments to 13 of 22 that have no magnetic order. Its competing phases and elements may have used any of our builds. Put on one zero, their energies agreed within 0.13 meV per atom in nine of ten, but about one magnetic run in fifty ended in another state."}, "notes": ["The moments are spins alone, and a site's is that within a sphere whose radius is about 0.4 of its atom's shortest bond.", "The polarisation is averaged over about 0.1 eV.", "In our tests r²SCAN made most magnetic metals' net moments too large, a few by over half. A weak moment can be several times too large, and even a large one may not be real.", "Without a U, r²SCAN can turn an insulating sulfide or selenide with moments into a metal, as r²SCAN did GaV₄S₈ in our tests, though most such metals had no gap in HSE06 either."], "caution": "Some of these results are doubtful; see the notes after them.", "values": {"magnetic_order": "ferromagnetic", "kind_of_order_is_decided_in_this_method": true, "net_moment_μB_per_formula_unit": 5.0, "magnetisation_T": 0.47, "site_moments_μB": {"Cr": 2.67, "S": -0.19}, "spin_polarisation_at_fermi_level_percent": 91, "whole_band_gap_of_the_insulating_spin_eV": 1.66, "list_of_orders": [{"order": "parallel spins", "energy_meV_per_magnetic_atom": 0}, {"order": "spins opposed in 1/4 of the Cr–Cr pairs at 3.52 Å and half at 6.10 Å", "energy_meV_per_magnetic_atom": 62}, {"order": "spins opposed in 1/3 of the Cr–Cr pairs at 3.52 Å and 2/3 at 6.10 Å", "energy_meV_per_magnetic_atom": 82}, {"order": "spins opposed in 2/3 of the Cr–Cr pairs at 3.52 Å and 1/3 at 6.10 Å", "energy_meV_per_magnetic_atom": 99}]}, "structure": {"origin_choice": 2, "cell": {"a": 9.967}, "sites": [["Li", "8a", 0.125, 0.125, 0.125], ["Cr", "16d", 0.5, 0.5, 0.5], ["S", "32e", 0.2601, 0.2601, 0.2601]], "relaxed_in": "r²SCAN", "starting_structure": "a calculated one from the Materials Project"}, "ground_state": {"method": "r²SCAN", "program": "dft", "energy_above_hull_meV_per_atom": 59}, "notes_on_the_results": {"notes": ["By their coarse meshes of k-points, the list's energies can be several meV off.", "The crystal's relaxation began in space group I4_1/amd with 14 atoms in the primitive cell, and ended within 0.03 Å of the higher symmetry of space group Fd-3m.", "Another structure of this formula, one from the Materials Project in space group C2/m, lies 7 meV per atom below the crystal.", "This is the lowest state found from six collinear starts. The list's distances and energies, per Cr, are from rougher runs with fewer k-points, on the structure relaxed from parallel spins. With the two compared states relaxed and with the full k-points, the best other state lies 52 meV per Cr higher. The list leaves out further states, from +119 up.", "It is a half-metal, with its gap in the minority spin. The polarisation's average reaches an edge of that gap, so the polarisation isn't a half-metal's 100% in the other spin, and the crystal may only be near one."]}}